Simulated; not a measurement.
{"formula": "K2Pd3PtSe6", "space_group": "R-3m", "property": "band gap", "method": {"name": "HSE06, without phonons or spin–orbit coupling, but for the values that name the coupling", "program": "dft", "known_error": "In our tests on nine compounds of Pd, Pt or Ir without moments, none an oxide, fluoride or chloride, HSE06 missed the measured gap by 0.3 eV on average, either way."}, "notes": ["The change that spin–orbit coupling makes to the gap is from HSE06 made self-consistent with it.", "Coordinates of k are in the reciprocal axes of the conventional cell."], "values": {"band_gap_eV": 1.71, "gap_type": "direct", "valence_top_at": "zone-boundary point k = (0, 0.5, 1)", "conduction_bottom_at": "zone-boundary point k = (0, 0.5, 1)", "least_direct_gap_eV": 1.71, "band_gap_with_spin_orbit_eV": 1.59, "least_direct_gap_with_spin_orbit_eV": 1.59}, "structure": {"cell": {"a": 7.302, "c": 19.274}, "sites": [["K", "6c", 0, 0, 0.2997], ["Pd", "9d", 0.5, 0, 0.5], ["Pt", "3b", 0, 0, 0.5], ["Se", "18h", 0.1633, 0.8367, 0.0993]], "relaxed_in": "r²SCAN+rVV10", "starting_structure": "a calculated one from the Open Quantum Materials Database"}, "ground_state": {"method": "r²SCAN+rVV10", "program": "dft", "energy_above_hull_meV_per_atom": 0, "band_gap_eV": 1.16, "band_gap_with_spin_orbit_eV": 1.04, "magnetic_order": "none"}, "run_times": {"this_property": ["HSE06 single point with band energies (12 atoms, 4×4×4 k-mesh, bands at 1 k-point): 32 s on 16 vCPUs (Intel Xeon).", "HSE06 single point (12 atoms, 16 k-points): 16 s on 16 vCPUs (Intel Xeon).", "HSE06+SOC single point (12 atoms, 16 k-points): 79 s on 16 vCPUs (Intel Xeon).", "Together these used 34 vCPU-minutes."]}}